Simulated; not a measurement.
{"formula": "UTcNi2", "space_group": "P4/mmm", "property": "optical response and colour of a metal", "method": {"name": "r²SCAN", "program": "dft", "known_error": "In our tests on 21 metals, its reflectance near 633 nm missed the measured one by 4 percentage points in the median, but by 19 to 28 in copper, TiN and AuAl₂, and in an earlier test by 38 in VN."}, "notes": ["The spectrum is that of independent particles, without local fields or spin–orbit coupling. The free electrons' damping isn't calculated, but taken as 0.1 eV. The transitions between bands are smeared by 0.1 eV, and their lifetimes, which would smooth peaks and dips, are left out.", "A reflectance is a flat surface's at normal incidence, and the colour is that of its mirror reflection in daylight. They and ε are means over polarisations. The film is free-standing and has that mean ε, and the sunlight is AM1.5G. The sphere is far smaller than the wavelength, and a value for a range is a mean over photon energy. The dip is the lowest clear local minimum from 390 to 750 nm, and its place is only rough.", "The lowest plasmon is taken as the first energy at which ε₁ rises through zero with an ε₂ under 2, or under 5 if that zero is sharp. The strongest peak of energy loss can lie far higher. Over 8 eV ε₁ often grazes zero, so the plasmon can be many eV wide, and another zero could have counted. Its energy hasn't been tested against measurement.", "The remaining notes are on the crystal's structure and ground state.", "DFT can miss strong correlation in the 5f bands of uranium, so the real states at the Fermi level may be quite different."], "values": {"unscreened_plasma_energy_of_free_electrons_eV": 4.44, "least_unscreened_plasma_energy_over_polarisations_eV": 4.34, "polarisation_of_plasmon_and_onset": "none, as they are those of the mean ε", "lowest_plasmon_eV": 15.64, "interband_onset_eV": null, "reflectance_percent": {"450 nm": 63, "550 nm": 56, "633 nm": 56, "650 nm": 57}, "permittivity_at_633_nm": {"ε1": 12, "ε2": 31}, "dip_in_reflectance": {"wavelength_nm": 580, "reflectance_percent": 55}, "interband_ε2": {"0.5 eV": 27, "0.75 eV": 36, "1 eV": 36, "1.25 eV": 38, "1.5 eV": 41, "2 eV": 30, "3 eV": 34, "5 eV": 14}, "colour_CIELAB": {"L*": 80, "a*": 2, "b*": -5, "C*": 6}, "sunlight_absorbed_by_an_opaque_piece_percent": 40, "daylight_through_a_10_nm_film_percent": 12, "width_of_hyperbolic_range_eV": 0.0, "absorption_of_a_small_sphere_in_water_um2_per_um3": {"400 to 700 nm": 7.0, "700 to 1350 nm": 3.1}, "mean_interband_ε2_from_800_to_2500_nm": 36}, "structure": {"cell": {"a": 3.778, "c": 3.988}, "sites": [["U", "1a", 0, 0, 0], ["Tc", "1c", 0.5, 0.5, 0], ["Ni", "2e", 0, 0.5, 0.5]], "relaxed_in": "r²SCAN", "starting_structure": "a calculated one from the Alexandria database"}, "ground_state": {"method": "r²SCAN", "program": "dft", "energy_above_hull_meV_per_atom": 0, "magnetic_order": "none"}, "notes_on_the_results": {"notes": ["The free electrons' plasma energy is 4.44 eV (4.3 across c and 4.6 along c). The mean ε₁ first rises through zero at 0.61 eV, but with an ε₂ of 39 that is too damped to count as a plasmon. The lowest zero that is sharp, or has little loss, is the plasmon at 15.64 eV.", "Up to 8 eV, the mean ε₂ of the transitions between bands has local peaks of 42 at 1.4 eV and 41 at 2.7 eV. It is already over 1 at 0.3 eV, the lowest energy that is looked at, so no onset is given. A clear window, in which it stays under 1 just above the plasmon, is looked for only where the plasmon lies under 5 eV.", "At 633 nm, depending on the polarisation, it reflects 59% across c and 51% along c, a contrast of 7 points by the unrounded values.", "The absorption of a small sphere of it in water has no strong, clear peak between 0.5 and 5 eV, but rises to 37 μm² per μm³ by 5 eV. The sphere's plasmon needs ε₁ near −3.5 and a small ε₂.", "From 2.80 eV to 3.30 eV, ε₁ is negative for one polarisation and positive for another, and that is the widest of several such stretches. But to count as hyperbolic it has to be larger in size than ε₂ in both, and no such range is 0.05 eV wide. Within that stretch it comes nearest at 3.16 eV, where ε is −9.4 + 32i across c and 2.8 + 24i along c.", "Correlation, which makes the electrons of a narrow f band heavier, is left out, so the real plasma energies are probably lower. r²SCAN misplaces the f levels of uranium, so the transitions from or to them are unreliable."]}, "run_times": {"this_property": ["r²SCAN single point with independent-particle optics (4 atoms, 1,008 k-points, 252-point k-mesh for the optics, 79 bands, k·p interpolation between the k-points): 42 s on 4 vCPUs (Intel Xeon)."]}}